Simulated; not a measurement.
{"formula": "NaTl2U3Se8", "space_group": "R3m", "property": "Bader charges", "method": {"name": "r²SCAN+rVV10, with Bader's analysis of the density", "program": "our DFT code", "known_error": "In our tests on over 100 crystals, our DFT code's and VASP's mean charges of an element differed by 0.01 e in the median, and by about 0.3 e at most, in perchlorates, where our DFT code's match a calculation with all the electrons."}, "notes": ["Sites are numbered by element in the order of the structure's list, and are given only where an element's atoms differ by 0.05 e or more.", "A Bader charge is not an oxidation state: in a salt it's usually smaller, and in an alloy it also counts how the atoms share the space.", "Our own script averages the atoms' charges, and gives any maximum of the density on a bond between two like atoms of a non-metal or metalloid to those atoms.", "Electrons between the atoms, as in an electride, count as an atom's unless the density has a maximum there.", "The values leave out spin–orbit coupling.", "The remaining notes are on the crystal's structure and ground state.", "A partly filled 5f shell has several states in r²SCAN, and a calculation can end in one that is up to 0.1 eV per atom above the lowest, with another gap and another ranking of the magnetic orders.", "The ground state's moments on uranium are the spins alone, without the orbital moments that spin–orbit coupling brings. The real moments on uranium, and their order, may be quite different, or they may vanish.", "r²SCAN puts the filled 5f levels of uranium too high and the empty ones too low, which can close a gap, and then makes its magnetic order unreliable.", "r²SCAN+rVV10 can give a metal moments that are too large, or that the real one lacks, and can choose the wrong order."], "caution": "The crystal's structure or ground state is in some doubt; see the notes after the results.", "structure": {"cell": {"a": 8.396, "c": 22.875}, "sites": [["Na", "3a", 0, 0, 0], ["Tl", "3a", 0, 0, 0.2563], ["Tl", "3a", 0, 0, 0.629], ["U", "9b", 0.1676, 0.8324, 0.46], ["Se", "3a", 0, 0, 0.3956], ["Se", "3a", 0, 0, 0.8635], ["Se", "9b", 0.1571, 0.8429, 0.7274], ["Se", "9b", 0.1796, 0.8204, 0.1918]], "relaxed_in": "r²SCAN+rVV10", "starting_structure": "a calculated one from the Alexandria database"}, "values": {"mean_charges_e": {"Na": 0.87, "Tl": 0.57, "U": 1.99, "Se": -1.0}, "charges_of_unlike_sites_e": {"Se1": -1.01, "Se2": -1.12, "Se3": -1.02, "Se4": -0.93}, "mean_basin_volumes_Å3": {"Na": 11.8, "Tl": 34.9, "U": 20.8, "Se": 38.7}}, "ground_state": {"method": "r²SCAN+rVV10", "program": "our DFT code", "energy_above_hull_meV_per_atom": 81, "magnetic_order": "ferromagnetic", "kind_of_order_is_decided_in_this_method": false}, "notes_on_the_results": {"notes": ["The basins leave out 2% of the cell, where the density is under 0.001 electrons per bohr³.", "The remaining notes are on the crystal's structure and ground state.", "The magnetic order is undecided, since an order that lay near or below parallel spins in rougher runs has no final run on this structure.", "A distortion to a lower symmetry strains the crystal by up to 0.7% and shifts atoms by up to 0.03 Å, which is averaged out in the structure that is given.", "The ground state's bands, in r²SCAN+rVV10, touch or overlap only slightly, and that functional can close a real gap."]}, "run_times": {"this_property": ["Our DFT code, r²SCAN+rVV10 single point with Bader charges, with its SCF unconverged (28 atoms, 108 k-points, spin-polarised): 39 min on 16 vCPUs (Intel Xeon).", "Our DFT code, r²SCAN+rVV10 single point with Bader charges (28 atoms, 108 k-points, spin-polarised): 32 min on 32 vCPUs (Intel Xeon).", "Together these used 28 vCPU-hours."]}}